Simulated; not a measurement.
{"formula": "Rb5F6", "space_group": "C2/m", "property": "relaxed structure and formation energy", "method": {"name": "r²SCAN", "program": "dft", "known_error": "On oxides and halides in our tests, it missed measured formation enthalpies by 0.07 eV per atom and volumes by 1% on average. Its competing phases and elements may have used any of our builds. Put on one zero, their energies agreed within 0.13 meV per atom in nine of ten, but about one magnetic run in fifty ended in another state."}, "notes": ["A learned potential took the relaxation's first steps, and DFT finished it. No distortion of lower symmetry was looked for, except any that an order of spins or orbitals brings, so the crystal may be unstable against one.", "The hull is built from a list of measured and predicted phases of these elements, in the same method. Most of those were relaxed by a learned potential and then loosely by DFT, which in a few left the potential's cell as it was.", "The states at the Fermi level are averaged over about 0.1 eV.", "A label such as Rb1 counts that element's sites, in the structure's order.", "The formation energy is relative to bcc Rb and F₂ molecules.", "Our list of phases has no other structure of this formula, so none was compared.", "r²SCAN can give a metal moments that are too large, or that the real one lacks, and can choose the wrong order."], "caution": "Some of these results are doubtful; see the notes after them.", "structure": {"cell": {"a": 6.932, "b": 12.175, "c": 6.753, "beta": 107.32}, "sites": [["Rb", "2a", 0, 0, 0], ["Rb", "4g", 0, 0.3472, 0], ["Rb", "4h", 0, 0.1701, 0.5], ["F", "4i", 0.2269, 0, 0.7514], ["F", "8j", 0.2279, 0.1803, 0.2276]], "relaxed_in": "r²SCAN", "before_relaxation": {"source": "a calculated one from the Alexandria database", "space_group": "C2/m", "cell": {"a": 7.107, "b": 12.292, "c": 6.995, "beta": 109.3}, "sites": [["Rb", "2a", 0, 0, 0], ["Rb", "4g", 0, 0.3452, 0], ["Rb", "4h", 0, 0.1687, 0.5], ["F", "4i", 0.2286, 0, 0.7595], ["F", "8j", 0.2278, 0.1812, 0.2297]]}}, "values": {"formation_energy_eV_per_atom": -2.556, "energy_above_hull_meV_per_atom": 87, "cohesive_energy_eV_per_atom": 3.38, "band_gap_eV": 0.0, "states_at_fermi_level_per_eV_per_atom": 1.12, "unenhanced_sommerfeld_coefficient_mJ_per_K2_per_mol_of_atoms": 2.65, "density_g_per_cm3": 3.3, "volume_Å3_per_atom": 24.73, "magnetic_order": "ferromagnetic", "kind_of_order_is_decided_in_this_method": false, "net_moment_μB_per_formula_unit": 1.0, "dimensions_of_bonding": 3, "is_polar": false, "nearest_neighbours_Å": {"Rb–F": 2.62}, "neighbours": {"Rb1": "6 F (2 at 2.62 and 4 at 2.87 Å) [RbF₆ octahedron, angles 80 to 100°]", "Rb2": "6 F (2 at 2.75, 2 at 2.79 and 2 at 2.82 Å) [RbF₆ octahedron, angles 81 to 101°]", "Rb3": "6 F (2 at 2.76, 2 at 2.84 and 2 at 2.86 Å) [RbF₆ octahedron, angles 86 to 101°]", "F1": "5 Rb (1 at 2.62, 2 at 2.82 and 2 at 2.84 Å)", "F2": "5 Rb at 2.75 to 2.87 Å"}, "shortest_distances_of_other_pairs_Å": {"Rb–Rb": 3.72}, "lowest_mixture_of_other_formulas": [{"formula": "RbF", "space_group": "Fm-3m", "share_of_atoms": 0.727, "formation_energy_eV_per_atom": -2.87, "structure_is_from": "the Materials Project"}, {"formula": "RbF2", "space_group": "I4/mmm", "share_of_atoms": 0.273, "formation_energy_eV_per_atom": -2.038, "structure_is_from": "Alexandria"}], "energy_above_that_mixture_meV_per_atom": 87}, "notes_on_the_results": {"notes": ["The relaxed crystal is itself among the listed phases, one from Alexandria.", "The magnetic order is undecided, since the lowest states are too close to rank with confidence.", "The crystal's carriers and moments are those of holes in its anions' p bands. A functional without exact exchange spreads such holes too far, and so can a hybrid on the same symmetric structure. A real crystal would probably trap them, on single anions or in bonds between two, and not be a magnetic metal."]}, "run_times": {"relaxation_and_ground_state": ["The learned potential PET-MAD, first guess at the structure, which DFT may not use (11 atoms): 8 s on 4 vCPUs (AMD EPYC).", "r²SCAN single point, 2 runs (11 atoms): 10 s (96 k-points, light settings) and 11 s (36 k-points, spin-polarised) on 4 vCPUs.", "r²SCAN single point, 31 runs (spin-polarised): from 4 s (11 atoms, 96 k-points, light settings) to 44 s (11 atoms, 320 k-points) on 16 vCPUs, summing to 8.9 min.", "r²SCAN relaxation, 2 runs (spin-polarised): 28 s (11 atoms, 160 k-points, 5 steps) and 40 s (22 atoms, 90 k-points, 7 steps) on 16 vCPUs (Intel Xeon).", "r²SCAN single point with band energies, 2 runs (11 atoms, 320 k-points, spin-polarised): 32 s (bands at 47 k-points) and 34 s (bands at 222 k-points) on 16 vCPUs (Intel Xeon).", "Together these used 3.0 vCPU-hours."]}}